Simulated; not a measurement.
{"formula": "CuAlGeTe4", "space_group": "I-4", "property": "electronic permittivity and Born charges", "method": {"name": "HSE06 perturbation theory, with the ions held, on the structure from r²SCAN+rVV10", "program": "dft", "known_error": "In our tests of HSE06 on 19 crystals without moments, the electronic permittivity was typically 2% from the measured one, and at worst 35% too low."}, "notes": ["Those differ slightly, which adds to the error of any difference between the runs, and can by itself fail a check.", "The structure's stability wasn't tested in HSE06.", "The remaining notes are on the crystal's structure and ground state.", "r²SCAN+rVV10 puts Cu's and Ag's filled d levels too high, so such a compound's gap is typically 0.6 to 1.1 eV too narrow, and can close.", "With spin–orbit coupling a gap in r²SCAN+rVV10 is usually too narrow, so it needn't be nearer the real one than the gap without."], "caution": "Some of these results are doubtful; see the notes after them.", "values": {"electronic_permittivity": null, "refractive_index": null, "principal_refractive_indices": null, "birefringence": null, "reflectance_below_the_gap": null, "electronic_polarisability_Å3_per_formula_unit": null, "electronic_permittivity_tensor": null, "born_charges_e": null}, "structure": {"cell": {"a": 5.917, "c": 11.634}, "sites": [["Cu", "2a", 0, 0, 0], ["Al", "2c", 0, 0.5, 0.25], ["Ge", "2b", 0, 0, 0.5], ["Te", "8g", 0.2287, 0.2659, 0.8679]], "relaxed_in": "r²SCAN+rVV10", "starting_structure": "a calculated one, made by putting other elements into a structure from the Materials Project or the Crystallography Open Database and relaxing it with the learned potential PET-OMat"}, "ground_state": {"method": "r²SCAN+rVV10", "program": "dft", "energy_above_hull_meV_per_atom": 0, "magnetic_order": "none"}, "notes_on_the_results": {"notes": ["The numbers that follow are only as calculated, and are too unsure to count as results. The response to a field didn't converge with the k-points of our usual mesh, and no finer one was run.", "Electronic permittivity ε∞, with the ions held: 9.11 in the plane of a and b and 9.05 along c, with a mean of 9.09. Well below the gap and above the vibrations, the mean gives a refractive index of 3.014, and the birefringence is 0.010, with the lower index for a field along c.", "Born charges in e, as means over directions: Cu +0.73, Al +2.46 (principal values +2.28, +2.28 and +2.83), Ge +2.36, Te −1.39 (principal values −2.02, −1.54 and −0.60).", "Where the gap without exact exchange is narrow or closed, as it is here, HSE06's electronic permittivity can be far off.", "Spin–orbit coupling more than halves the gap in r²SCAN+rVV10, so these values, which leave it out, may be far off."]}, "run_times": {"this_property": ["HSE06 single point (7 atoms, 36 k-points): 14 s on 16 vCPUs (AMD EPYC).", "HSE06 DFPT permittivity and Born charges with their ground state (7 atoms, 36 k-points): 10 min on 16 vCPUs (AMD EPYC).", "r²SCAN DFPT permittivity and Born charges with their ground state (7 atoms, 36 k-points): 2.1 min on 4 vCPUs (AMD EPYC).", "r²SCAN DFPT permittivity and Born charges with their ground state (7 atoms, 128 k-points, 432-point k-mesh for the density and further k-points of its own for the field's response): 2.3 min on 4 vCPUs (AMD EPYC 9R45).", "Together these used 3.0 vCPU-hours."]}}